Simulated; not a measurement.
{"formula": "Y12Pd6Al", "space_group": "Im-3", "property": "relaxed structure and formation energy", "method": {"name": "r²SCAN", "program": "dft", "known_error": "On alloys and other crystals with few anions or none in our tests, it missed measured formation enthalpies by 0.05 eV per atom and volumes by 1.5% on average. Its competing phases and elements may have used any of our builds. Put on one zero, their energies agreed within 0.13 meV per atom in nine of ten, but about one magnetic run in fifty ended in another state."}, "notes": ["A learned potential took the relaxation's first steps, and DFT finished it. No distortion of lower symmetry was looked for, except any that an order of spins or orbitals brings, so the crystal may be unstable against one.", "The hull is built from a list of measured and predicted phases of these elements, in the same method. Most of those were relaxed by a learned potential and then loosely by DFT, which in a few left the potential's cell as it was.", "In our tests the cohesive energies of 22 transition metals missed by 0.4 eV per atom on average, and a compound carries its elements' errors in proportion.", "The states at the Fermi level are averaged over about 0.1 eV.", "The formation energy is relative to hcp Y (ferromagnetic in r²SCAN, unlike the real metal; the moments lower that metal by about 40 meV per Y atom), fcc Pd (ferromagnetic in r²SCAN, unlike the real metal; the moments lower that metal by about 10 meV per Pd atom) and fcc Al.", "Our list of phases has no other structure of this formula, so none was compared."], "structure": {"cell": {"a": 9.945}, "sites": [["Y", "24g", 0, 0.1822, 0.2973], ["Pd", "12e", 0.1369, 0, 0.5], ["Al", "2a", 0, 0, 0]], "relaxed_in": "r²SCAN", "before_relaxation": {"source": "a calculated one from the Alexandria database", "space_group": "Im-3", "cell": {"a": 9.963}, "sites": [["Y", "24g", 0, 0.1825, 0.2951], ["Pd", "12e", 0.1368, 0, 0.5], ["Al", "2a", 0, 0, 0]]}}, "values": {"formation_energy_eV_per_atom": -0.623, "energy_above_hull_meV_per_atom": 25, "cohesive_energy_eV_per_atom": 4.71, "band_gap_eV": 0.0, "states_at_fermi_level_per_eV_per_atom": 0.78, "unenhanced_sommerfeld_coefficient_mJ_per_K2_per_mol_of_atoms": 1.83, "density_g_per_cm3": 5.85, "volume_Å3_per_atom": 25.89, "magnetic_order": "none", "dimensions_of_bonding": 3, "is_polar": false, "nearest_neighbours_Å": {"Y–Pd": 2.7, "Y–Al": 3.47}, "neighbours": {"Y": "3 Pd (1 at 2.70 and 2 at 3.03 Å), 1 Al at 3.47 Å and 9 Y (1 at 3.62, 4 at 3.65 and 4 at 3.75 Å) [1 more Pd at 3.54 Å]", "Pd": "6 Y (2 at 2.70 and 4 at 3.03 Å) and 1 Pd at 2.72 Å", "Al": "12 Y at 3.47 Å [icosahedron]"}, "lowest_mixture_of_other_formulas": [{"formula": "YPd", "space_group": "Cmcm", "share_of_atoms": 0.368, "formation_energy_eV_per_atom": -0.921, "structure_is_from": "the Materials Project"}, {"formula": "Y3Pd", "space_group": "Pnma", "share_of_atoms": 0.316, "formation_energy_eV_per_atom": -0.481, "structure_is_from": "the Materials Project"}, {"formula": "Y4PdAl", "space_group": "F-43m", "share_of_atoms": 0.316, "formation_energy_eV_per_atom": -0.494, "structure_is_by_analogy": true}], "energy_above_that_mixture_meV_per_atom": 25}, "notes_on_the_results": {"notes": ["The relaxed crystal is itself among the listed phases, one from Alexandria.", "No lower state came from starting with parallel or opposed spins."]}, "run_times": {"relaxation_and_ground_state": ["The learned potential PET-MAD, first guess at the structure, which DFT may not use (19 atoms): 12 s on 4 vCPUs (Intel Xeon).", "r²SCAN single point, 3 runs (19 atoms): from 12 s (5×5×5 k-mesh, light settings) to 27 s (3×3×3 k-mesh, spin-polarised) on 4 vCPUs (AMD EPYC), summing to 55 s.", "r²SCAN single point, 9 runs: from 8 s (19 atoms, 6×6×6 k-mesh) to 35 s (19 atoms, 5×5×5 k-mesh, spin-polarised, light settings) on 16 vCPUs (AMD EPYC), summing to 3.1 min.", "r²SCAN relaxation (19 atoms, 5×5×5 k-mesh, 4 steps): 12 s on 16 vCPUs (AMD EPYC).", "r²SCAN single point with band energies (19 atoms, 5×5×5 k-mesh, bands at 35 k-points): 17 s on 16 vCPUs (AMD EPYC).", "Together these used 62 vCPU-minutes."]}}